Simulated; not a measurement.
{"formula": "Sc6Te2S", "space_group": "C2/m", "property": "phonon-limited electrical resistivity", "method": {"name": "Harmonic phonons and their coupling to the electrons by linear response in PBEsol, with spin–orbit coupling, and then the Boltzmann equation, whose result our own script scales to the converged plasma energy", "program": "dft", "known_error": "In our tests on 16 heavy metals it gave 0.6 to 1.3 times the measured resistivities, and typically 0.85 times."}, "notes": ["The mesh of phonons stands for a supercell 11 Å wide. The electrons' smearing of 0.4 eV, with which the phonons were calculated, can hide a weak charge-density wave. For the sums over the Fermi surface, the phonons and their coupling were interpolated onto a much denser mesh.", "The resistivity that is given without an axis is the inverse of the conductivity's mean over directions, the mean free path is a mean too, and the plasma energy a root mean square.", "In our tests on 19 superconductors, which were without spin–orbit coupling, λ in PBEsol missed the value inferred from experiment by a factor of 1.4 on average.", "It's in PBEsol since we don't run r²SCAN's linear response with spin–orbit coupling."], "caution": "Some of these results are doubtful; see the notes after them.", "structure": {"cell": {"a": 11.464, "b": 3.805, "c": 9.116, "beta": 92.36}, "sites": [["Sc", "4i", 0.0506, 0, 0.2759], ["Sc", "4i", 0.3637, 0, 0.0516], ["Sc", "4i", 0.3646, 0, 0.4578], ["Te", "4i", 0.2486, 0, 0.7501], ["S", "2a", 0, 0, 0]], "relaxed_in": "r²SCAN", "starting_structure": "a guess, made by putting other elements into another crystal's structure, and relaxing or resizing it with learned potentials"}, "values": {"resistivity_300K_microohm_cm": 71, "principal_resistivity_300K_microohm_cm": [44, 78, 150], "directions_of_principal_resistivity": ["along b", "at 2° to a", "at 4° to c"], "resistivity_rise_300K_percent_per_K": 0.37, "resistivity_77K_microohm_cm": 11, "resistivity_of_8nm_wire_along_best_of_three_axes_300K_microohm_cm": 58, "current_weighted_mean_free_path_300K_nm": 3.9, "drude_lifetime_300K_fs": 14, "electronic_thermal_conductivity_by_wiedemann_franz_300K_W_per_m_K": 10, "plasma_energy_eV": 2.3, "principal_plasma_energy_eV": [1.5, 2.1, 2.9], "directions_of_principal_plasma_energy": ["at 13° to c", "at 11° to a", "along b"], "root_mean_square_fermi_speed_1e6_m_per_s": 0.25, "states_of_both_spins_at_fermi_level_per_eV_per_atom": 0.66, "electron_phonon_coupling_lambda": 0.29, "transport_electron_phonon_coupling": 0.33, "phonon_energy_below_which_half_of_the_transport_coupling_lies_meV": 19, "phonon_energy_below_which_half_of_the_resistivity_at_77K_lies_meV": 14}, "ground_state": {"method": "r²SCAN", "program": "dft", "energy_above_hull_meV_per_atom": 2, "magnetic_order": "none"}, "notes_on_the_results": {"notes": ["The values aren't for the structure given, but for the one to which it relaxes again in PBEsol without spin–orbit coupling, where its volume is 3.6% smaller.", "The density of states is averaged over much less than 0.1 eV, and a mean over that range differs from it.", "In μΩ cm, the resistivity is 1207 times the transport coupling, λ_tr, over the square of the plasma energy in eV, times 0.95 for how fully 300 K excites the phonons, and times 0.96 for the rest: the current favours the states that scatter least, and the bands change within kT of the Fermi level. The rise with temperature and the value at 77 K are by Ziman's formula, which at 77 K lay 10 to 80% above the full Boltzmann equation in our tests.", "The wire is a square one along b, the best of three directions at right angles, whose walls scatter every electron diffusely. Wires in other directions may differ: in our two tests on cubic metals, they gave up to 7% more in NiAl, and about twice as much in ReO₃.", "The mean free path isn't scaled to the converged plasma energy, and its convergence with the mesh for the Fermi surface wasn't checked. With an eighth of the points on the mesh for the Fermi surface, the resistivity comes out within 1%, and the wire's differs by 1%. The full mesh's density of states is within 3% of the converged one. The phonons' own mesh wasn't refined. The phonons were calculated directly at none of the wavevectors that would double the primitive cell, so an instability there could be missed."]}, "run_times": {"this_property": ["PBEsol single point, 2 runs (9 atoms): 6 s (48 k-points) and 22 s (588 k-points) on 4 vCPUs (Intel Xeon).", "PBEsol relaxation (9 atoms, 192 k-points, 7 steps): 7 s on 16 vCPUs (AMD EPYC).", "PBEsol+SOC DFPT electron–phonon coupling with its ground state, Boltzmann resistivity and Eliashberg equations (9 atoms, 243 k-points, 9-point q-mesh, 4,608-point fine k- and q-mesh): 3.7 h on 60 vCPUs (AMD EPYC).", "Together these used 223 vCPU-hours."]}}